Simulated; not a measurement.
{"formula": "MnSO4", "space_group": "Pmn2_1", "property": "phonon spectrum", "method": {"name": "harmonic phonons by finite displacements in r²SCAN+U", "program": "The DFT code for the forces and phonopy 4.13 for the interpolation, with our own scripts for the force constants and sums", "known_error": "In our tests of r²SCAN on magnetic insulators, mostly with a U, the highest optical frequency at Γ, without any longitudinal shift, was typically 1% from the measured one and at worst 35% (17 crystals), and the entropy, which lacks the spins' part, up to 22% too low (4)."}, "notes": ["The force constants are from frozen waves at 8 distinct wavevectors, on a superlattice that is at least 9 Å across.", "The LO–TO splitting is from Born charges and ε∞ found by perturbation theory with PBEsol+U, on the crystal as relaxed in PBEsol+U, with a U of 3.9 eV on Mn, so the longitudinal modes and the highest frequency are less sure than the rest.", "The optical frequencies at Γ are without the shift of the longitudinal modes.", "On a superlattice under 10 Å across the displacements may be off by 5% or more, since it has few of the long waves on which they rest.", "The sums over the modes are given whether or not the crystal survives to each temperature, and leave out anharmonicity, thermal expansion and the spins' part.", "An instability between the calculated wavevectors could be missed, as could a weak one to a uniform strain.", "The Debye temperature is that of a Debye spectrum with the same mean frequency, and can lie far from the usual one, which rests on the sound waves.", "The dispersion's lines are in the reciprocal axes of the conventional cell, and run from Γ up to the wave that doubles the primitive cell. A point with * is interpolated, which is least sure for the lowest branches, and can make a real mode imaginary. At ζ = 0 the longitudinal modes have their shift for that direction. On a superlattice under 10 Å across, a low mode with * can be off by half or more, as one was in our test of HfVGe.", "Wavevectors q are in the reciprocal axes of the conventional cell.", "The remaining notes are on the crystal's structure and ground state.", "In our tests on oxides of divalent Mn or Ni, the gap in r²SCAN with a U was mostly too narrow, by up to 1.8 eV.", "r²SCAN+U can choose the wrong magnetic order, or give one to a crystal that really has none."], "structure": {"cell": {"a": 6.218, "b": 4.739, "c": 4.711}, "sites": [["Mn", "2a", 0, 0.099, 0], ["S", "2a", 0, 0.6669, 0.4481], ["O", "2a", 0, 0.3694, 0.3668], ["O", "2a", 0, 0.6967, 0.7582], ["O", "4b", 0.1899, 0.8155, 0.3218]], "relaxed_in": "r²SCAN+U (U = 1.7 eV on Mn)", "starting_structure": "a calculated one from the Open Quantum Materials Database"}, "values": {"has_imaginary_modes": false, "highest_frequency_cm-1": 1271, "optical_frequencies_at_gamma_cm-1": [104, 108, 124, 158, 160, 160, 180, 181, 186, 188, 205, 251, 252, 272, 284, 428, 438, 470, 483, 578, 591, 594, 598, 655, 665, 989, 991, 1009, 1063, 1101, 1139, 1158, 1181], "highest_longitudinal_frequency_at_gamma_cm-1": 1266, "frequencies_at_zone_boundary_cm-1": {"q = (1/2, 1/2, 0)": [65, 65, 124, 124, 145, 145, 158, 158, 178, 178, 195, 195, 219, 219, 244, 244, 273, 273, 436, 436, 478, 478, 586, 586, 596, 596, 663, 663, 987, 987, 1045, 1045, 1123, 1123, 1219, 1219], "q = (0, 1/2, 0)": [68, 88, 89, 102, 113, 144, 157, 169, 171, 179, 186, 189, 195, 223, 242, 272, 278, 284, 433, 439, 478, 478, 580, 593, 597, 597, 659, 668, 989, 994, 1021, 1048, 1122, 1127, 1176, 1271], "q = (1/2, 0, 0)": [71, 71, 73, 73, 147, 147, 154, 154, 176, 176, 193, 193, 229, 229, 250, 250, 258, 258, 433, 433, 477, 477, 587, 587, 601, 601, 662, 662, 989, 989, 1083, 1083, 1135, 1135, 1169, 1169], "q = (1/2, 0, 1/2)": [73, 73, 129, 129, 142, 142, 158, 158, 177, 177, 188, 188, 222, 222, 248, 248, 253, 253, 440, 440, 487, 487, 585, 585, 594, 594, 663, 663, 988, 988, 1045, 1045, 1130, 1130, 1212, 1212], "q = (1/2, 1/2, 1/2)": [78, 78, 117, 117, 138, 138, 147, 147, 168, 168, 173, 173, 223, 223, 247, 247, 266, 266, 439, 439, 488, 488, 585, 585, 597, 597, 661, 661, 988, 988, 1051, 1051, 1153, 1153, 1196, 1196], "q = (0, 1/2, 1/2)": [80, 80, 95, 95, 125, 125, 139, 139, 151, 151, 179, 179, 209, 209, 259, 259, 278, 278, 439, 439, 491, 491, 590, 590, 594, 594, 660, 660, 989, 989, 1034, 1034, 1154, 1154, 1205, 1205], "q = (0, 0, 1/2)": [85, 85, 88, 88, 149, 149, 160, 160, 171, 171, 182, 182, 201, 201, 248, 248, 272, 272, 438, 438, 485, 485, 589, 589, 594, 594, 665, 665, 991, 991, 1034, 1034, 1134, 1134, 1216, 1216]}, "dispersion_cm-1": {"(ζ, 0, 0)": {"ζ = 0": [0, 0, 0, 104, 108, 124, 158, 160, 180, 181, 186, 188, 188, 207, 251, 252, 272, 325, 428, 441, 470, 483, 591, 591, 594, 598, 655, 665, 989, 991, 1063, 1101, 1125, 1139, 1158, 1181], "ζ = 1/4*": [39, 39, 76, 97, 110, 140, 154, 163, 177, 180, 187, 198, 201, 207, 251, 251, 262, 306, 429, 438, 473, 482, 587, 590, 597, 600, 658, 664, 988, 990, 1070, 1095, 1130, 1137, 1161, 1178], "ζ = 1/2": [71, 71, 73, 73, 147, 147, 154, 154, 176, 176, 193, 193, 229, 229, 250, 250, 258, 258, 433, 433, 477, 477, 587, 587, 601, 601, 662, 662, 989, 989, 1083, 1083, 1135, 1135, 1169, 1169]}, "(0, ζ, 0)": {"ζ = 0": [0, 0, 0, 104, 108, 124, 158, 160, 160, 181, 183, 186, 205, 223, 251, 272, 284, 307, 428, 438, 470, 485, 578, 591, 598, 601, 655, 674, 991, 993, 1009, 1063, 1101, 1150, 1158, 1266], "ζ = 1/4*": [51, 52, 84, 103, 124, 139, 140, 160, 172, 173, 183, 193, 195, 220, 248, 275, 284, 292, 430, 439, 473, 483, 579, 592, 597, 599, 658, 671, 990, 993, 1014, 1056, 1109, 1141, 1168, 1268], "ζ = 1/2": [68, 88, 89, 102, 113, 144, 157, 169, 171, 179, 186, 189, 195, 223, 242, 272, 278, 284, 433, 439, 478, 478, 580, 593, 597, 597, 659, 668, 989, 994, 1021, 1048, 1122, 1127, 1176, 1271]}, "(0, 0, ζ)": {"ζ = 0": [0, 0, 0, 104, 108, 124, 158, 160, 162, 180, 186, 188, 205, 211, 252, 272, 284, 298, 428, 438, 471, 483, 578, 594, 598, 599, 665, 671, 989, 992, 1009, 1063, 1123, 1139, 1181, 1230], "ζ = 1/4*": [50, 55, 83, 102, 125, 137, 156, 157, 160, 178, 179, 196, 198, 207, 245, 271, 278, 281, 432, 439, 477, 486, 581, 593, 595, 597, 663, 670, 990, 991, 1016, 1054, 1126, 1140, 1193, 1228], "ζ = 1/2": [85, 85, 88, 88, 149, 149, 160, 160, 171, 171, 182, 182, 201, 201, 248, 248, 272, 272, 438, 438, 485, 485, 589, 589, 594, 594, 665, 665, 991, 991, 1034, 1034, 1134, 1134, 1216, 1216]}}, "density_of_states": {"bin_width_cm-1": 100, "percent_of_modes": [7, 27, 16, 0, 11, 11, 6, 0, 0, 6, 6, 8, 3]}, "mean_frequency_cm-1": 483, "mean_frequency_by_element_cm-1": {"Mn": 172, "S": 686, "O": 511}, "debye_temperature_of_the_mean_frequency_K": 927, "widest_gap_cm-1": 312, "branch_groups": [{"branches": 18, "range_cm-1": [0, 325], "kinetic_energy_percent": {"O": 56, "Mn": 33, "S": 11}}, {"branches": 2, "range_cm-1": [428, 441], "kinetic_energy_percent": {"O": 99}}, {"branches": 2, "range_cm-1": [470, 491], "kinetic_energy_percent": {"O": 98}}, {"branches": 4, "range_cm-1": [578, 601], "kinetic_energy_percent": {"O": 77, "S": 22}}, {"branches": 2, "range_cm-1": [655, 674], "kinetic_energy_percent": {"O": 78, "S": 22}}, {"branches": 2, "range_cm-1": [986, 994], "kinetic_energy_percent": {"O": 96}}, {"branches": 6, "range_cm-1": [1009, 1271], "kinetic_energy_percent": {"O": 57, "S": 42}}], "zero_point_energy_meV_per_atom": 89.9, "vibrational_free_energy_meV_per_atom": {"50 K": 90, "100 K": 88, "200 K": 79, "298 K": 63, "600 K": -16, "1000 K": -173}, "vibrational_entropy_J_per_K_mol_atoms": {"50 K": 1.3, "100 K": 5.1, "200 K": 12.3, "298 K": 18.2, "600 K": 31.6, "1000 K": 43.2}, "isochoric_heat_capacity_J_per_K_mol_atoms": {"50 K": 3.1, "100 K": 7.9, "200 K": 13.2, "298 K": 16.5, "600 K": 21.5, "1000 K": 23.5}, "isochoric_specific_heat_at_298_K_J_per_g_K": 0.655, "mean_on_site_force_constant_N_per_m": {"Mn": 120, "S": 1233, "O": 363}, "rms_displacement_along_one_axis_at_298_K_Å": {"Mn": 0.1, "S": 0.083, "O": 0.107}, "rms_displacement_along_one_axis_at_0_K_Å": {"Mn": 0.048, "S": 0.042, "O": 0.061}, "rms_displacement_by_axis_at_298_K_Å": {"Mn": {"a": 0.089, "b": 0.105, "c": 0.103}, "S": {"a": 0.082, "b": 0.079, "c": 0.088}, "O": {"a": 0.107, "b": 0.105, "c": 0.109}}}, "measured": ["Measured on MnSO4 (Cmcm): heat capacity 23.83 cal/(mol K) (294.7 K, calorimetry).", "Measured on MnSO4 (phase not stated): heat capacity 24.04 cal/(mol K) (298.15 K, from fit to measurements at 200-600 K).", "Measured on MnSO4 (Cmcm): heat capacity 101 J/(mol K) (298 K).", "Measured on MnSO4 (Cmcm): standard entropy 26.8 cal/(mol K), or 18.7 J/(K·mol of atoms) (298 K, calorimetry).", "Measured on MnSO4 (Cmcm): standard entropy 26.8 cal/(mol K) (298 K, calorimetry).", "Measured on MnSO4 (Cmcm): standard entropy 112.13 J/(mol K), or 18.688 J/(K·mol of atoms) (298 K)."], "ground_state": {"method": "r²SCAN+U", "program": "dft", "energy_above_hull_meV_per_atom": 11, "magnetic_order": "antiferromagnetic"}, "notes_on_the_results": {"notes": ["The zone's boundary is listed only where a wave doubles the cell. The softest mode there has 45% of its kinetic energy on Mn, 39% on O and 17% on S.", "The forces are those of its calculated antiferromagnetic order at 0 K.", "The remaining notes are on the crystal's structure and ground state.", "The crystal lies 11 meV per atom above another structure of this formula, a measured one (COD 1538523) in space group Cmcm."]}, "run_times": {"this_property": ["r²SCAN+U single point (24 atoms, 32 k-points, spin-polarised): 40 s on 4 vCPUs (Intel Xeon).", "r²SCAN+U single point, 91 runs (spin-polarised): from 7 s (24 atoms, 32 k-points) to 42 s (48 atoms, 16 k-points) on 16 vCPUs (Intel Xeon), summing to 31 min.", "PBEsol+U single point (24 atoms, 36 k-points, spin-polarised): 20 s on 4 vCPUs (Intel Xeon).", "PBEsol+U single point (24 atoms, 140 k-points, spin-polarised): 25 s on 16 vCPUs (Intel Xeon).", "PBEsol+U relaxation (24 atoms, 36 k-points, spin-polarised, 7 steps): 13 s on 16 vCPUs (Intel Xeon).", "PBEsol+U single point with band energies, 3 runs (24 atoms, 140 k-points, spin-polarised): from 23 s (bands at 10 k-points) to 81 s (bands at 73 k-points) on 16 vCPUs (Intel Xeon), summing to 2.7 min.", "PBEsol+U DFPT permittivity and Born charges with their ground state (24 atoms, 36 k-points, further k-points of its own for the field's response, spin-polarised): 34 s on 16 vCPUs (Intel Xeon).", "phonopy, phonon spectrum and thermal properties from given force constants (12 atoms): 6 s on 4 vCPUs (Intel Xeon).", "phonopy, phonon density of states from given force constants (12 atoms): 3 s on 4 vCPUs (Intel Xeon).", "phonopy, phonon dispersion from given force constants (12 atoms): 1 s on 4 vCPUs (Intel Xeon).", "Together these used 9.3 vCPU-hours."]}}